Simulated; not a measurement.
{"formula": "GeSiS4", "space_group": "I-4", "property": "point defect", "of": {"defect": "interstitial H"}, "method": {"name": "DD-RSH-CAM supercell at one k-point, with the atoms held where r²SCAN left them after a search in PBEsol, and corrected for its size", "program": "VASP 6.6.1, with our DFT code for the band gap and the permittivities, and pydefect 0.10.1 for the correction", "known_error": "This sort of defect wasn't checked systematically, but donors' levels deeper than 0.1 eV were 0.4 eV from measured ones on average, and anion vacancies' 0.2 eV."}, "notes": ["Charges from +1 to −1 were calculated, in a supercell of 48 atoms whose images lie 11.2 Å apart. There, at one mean-value k-point, away from Γ, VASP relaxed ten defect structures with PBEsol, and then, with r²SCAN, the best at each charge that the defect held. A relaxation stops, often at its first step in the second functional, once it is predicted to gain under 4 meV more in the first or 8 meV in the second, and that gain is counted. One that runs out of steps may have up to 50 meV left. The size correction (after Kumagai and Oba) uses a static permittivity of 7.2 to 8.6 by axis.", "VASP then ran DD-RSH-CAM on four of the defect's structures and on the perfect cell, with the atoms held. Those are the states that were stable in r²SCAN or might become so, and the hybrid hasn't tested any other charge. The valence-band top is the perfect cell's highest level, moved by r²SCAN's step from its k-point to the true top, and the gap of 4.3 eV is DD-RSH-CAM's by our DFT code. DD-RSH-CAM's share of exact exchange falls from 100% at short range to 19% at long range, which is the inverse of the crystal's electronic permittivity, and is half way between at 0.4 Å.", "Only its likeliest places were calculated, so a lower one may have been missed. Only the nearest neighbours are listed, so longer bonds may be left out.", "The remaining notes are on the crystal's structure and ground state.", "The gap in r²SCAN is typically 20 to 30% too narrow, by our tests."], "values": {"host_band_gap_eV": 4.34, "stable_charges": [1, -1], "transition_levels": [{"charges": "+1/-1", "above_valence_band_eV": 2.86, "below_conduction_band_eV": 1.47}]}, "structure": {"cell": {"a": 5.616, "c": 8.853}, "sites": [["Ge", "2a", 0, 0, 0], ["Si", "2c", 0, 0.5, 0.25], ["S", "8g", 0.223, 0.2591, 0.1288]], "relaxed_in": "r²SCAN", "starting_structure": "a calculated one from the Alexandria database"}, "ground_state": {"method": "r²SCAN", "program": "our DFT code", "energy_above_hull_meV_per_atom": 9, "magnetic_order": "none"}, "notes_on_the_results": {"notes": ["As the Fermi level rises through the gap, the defect's charge goes from +1 to −1. (+1/−1) lies 2.86 eV above the valence-band top and 1.47 eV below the conduction-band bottom. It takes more than one electron at once (negative U), and there the charge 0 lies 0.24 eV higher.", "Counting from the valence-band top, the study from r²SCAN's energies, in HSE06's gap of 3.6 eV, has (+1/−1) at 2.40 eV. That puts (+1/−1) 1.17 eV below HSE06's conduction-band bottom.", "At a charge of +1, it has 1 S at 1.38 Å. At a charge of −1, it has 1 S at 1.35 Å."]}, "run_times": {"this_property": ["Our DFT code, r²SCAN DFPT permittivity and Born charges with their ground state (6 atoms, 4×4×4 k-mesh, further k-points of its own for the field's response): 15 s on 4 vCPUs (AMD EPYC).", "Our DFT code, RPA@r²SCAN dielectric matrix at one q-point with its ground state (6 atoms, 4 k-points, 1,253 empty bands, 150 eV screening cutoff): 12 s on 16 vCPUs (AMD EPYC).", "Our DFT code, DD-RSH-CAM single point (6 atoms, 4×4×4 k-mesh): 25 s on 16 vCPUs (Intel Xeon).", "Our DFT code, DD-RSH-CAM's screened stand-in single point with band energies (6 atoms, 4×4×4 k-mesh, bands at 2 k-points): 14 s on 16 vCPUs (AMD EPYC).", "Our DFT code, r²SCAN single point (6 atoms, 4×4×4 k-mesh): 13 s on 4 vCPUs (AMD EPYC 7571).", "Our DFT code, HSE06 single point with band energies (6 atoms, 4×4×4 k-mesh, bands at 2 k-points): 17 s on 16 vCPUs (AMD EPYC).", "Our DFT code, r²SCAN single point with band energies (6 atoms, 5×5×5 k-mesh, bands at 4 k-points): 7 s on 4 vCPUs (AMD EPYC).", "Our DFT code, r²SCAN DFPT Γ-point phonons, permittivity and Born charges with their ground state (6 atoms, 4×4×4 k-mesh, further k-points of its own for the field's response): 29 s on 4 vCPUs (Intel Xeon Platinum 8488C).", "pydefect, finite-size charge corrections, 17 runs: 1 to 2 s each on 4 vCPUs, summing to 32 s.", "Its runs, timed or not, include those on the perfect crystal, and the semilocal search for the defect's structures."]}}